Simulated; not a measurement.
{"formula": "Ru12Zn2P7", "space_group": "P-6", "property": "relaxed structure and formation energy", "method": {"name": "r²SCAN", "program": "dft", "known_error": "On compounds other than oxides and halides in our tests, it missed measured formation enthalpies by 0.06 eV per atom and volumes by 1.6% on average. Its competing phases and elements may have used any of our builds. Put on one zero, their energies agreed within 0.13 meV per atom in nine of ten, but about one magnetic run in fifty ended in another state."}, "notes": ["A learned potential took the relaxation's first steps, and DFT finished it. No distortion of lower symmetry was looked for, except any that an order of spins or orbitals brings, so the crystal may be unstable against one.", "The hull is built from a list of measured and predicted phases of these elements, in the same method. Most of those were relaxed by a learned potential and then loosely by DFT, which in a few left the potential's cell as it was.", "In our tests the cohesive energies of 22 transition metals missed by 0.4 eV per atom on average, and a compound carries its elements' errors in proportion.", "The states at the Fermi level are averaged over about 0.1 eV.", "A label such as Ru1 counts that element's sites, in the structure's order.", "The formation energy is relative to hcp Ru, hcp Zn and black P (measured enthalpies usually start from red P or else from white P, which lies higher).", "Our list of phases has no other structure of this formula, so none was compared."], "caution": "Some of these results are doubtful; see the notes after them.", "structure": {"cell": {"a": 9.43, "c": 3.723}, "sites": [["Ru", "3j", 0.1318, 0.4369, 0], ["Ru", "3j", 0.3975, 0.19, 0], ["Ru", "3k", 0.0287, 0.7985, 0.5], ["Ru", "3k", 0.5338, 0.4479, 0.5], ["Zn", "1a", 0, 0, 0], ["Zn", "1d", "1/3", "2/3", 0.5], ["P", "1e", "2/3", "1/3", 0], ["P", "3j", 0.0549, 0.6392, 0], ["P", "3k", 0.2801, 0.024, 0.5]], "relaxed_in": "r²SCAN", "before_relaxation": {"source": "a calculated one from the Alexandria database", "space_group": "P-6", "cell": {"a": 9.498, "c": 3.753}, "sites": [["Ru", "3j", 0.1318, 0.4363, 0], ["Ru", "3j", 0.397, 0.1901, 0], ["Ru", "3k", 0.0294, 0.7982, 0.5], ["Ru", "3k", 0.535, 0.4476, 0.5], ["Zn", "1a", 0, 0, 0], ["Zn", "1d", "1/3", "2/3", 0.5], ["P", "1e", "2/3", "1/3", 0], ["P", "3j", 0.0547, 0.6382, 0], ["P", "3k", 0.2801, 0.0245, 0.5]]}}, "values": {"formation_energy_eV_per_atom": -0.492, "energy_above_hull_meV_per_atom": 5, "cohesive_energy_eV_per_atom": 5.36, "band_gap_eV": 0.0, "states_at_fermi_level_per_eV_per_atom": 0.34, "unenhanced_sommerfeld_coefficient_mJ_per_K2_per_mol_of_atoms": 0.8, "density_g_per_cm3": 9.04, "volume_Å3_per_atom": 13.65, "magnetic_order": "ferromagnetic", "kind_of_order_is_decided_in_this_method": false, "net_moment_μB_per_formula_unit": 0.99, "dimensions_of_bonding": 3, "is_polar": false, "nearest_neighbours_Å": {"Ru–P": 2.2, "Ru–Zn": 2.77}, "neighbours": {"Ru1 and Ru3": "4 P at 2.26 to 2.48 Å, 5 Ru at 2.71 to 3.00 Å and 2 Zn at 2.77 Å", "Ru2": "4 P (1 at 2.20, 1 at 2.32 and 2 at 2.33 Å), 7 Ru at 2.71 to 2.83 Å and 1 Zn at 3.25 Å [RuP₄ tetrahedron, angles 95 to 115°]", "Ru4": "5 P (1 at 2.33, 2 at 2.39 and 2 at 2.75 Å) and 7 Ru at 2.76 to 2.88 Å", "Zn1": "9 Ru (6 at 2.77 and 3 at 3.25 Å) and 6 P at 3.15 Å [3 more P at 3.69 Å]", "Zn2": "6 Ru at 2.77 Å and 6 P at 3.12 Å [3 more P at 3.65 Å]", "P1": "9 Ru (3 at 2.20 and 6 at 2.75 Å)", "P2 and P3": "7 Ru at 2.26 to 2.48 Å and 2 Zn at 3.12 to 3.15 Å"}, "shortest_distances_of_other_pairs_Å": {"Zn–Zn": 3.72}, "lowest_mixture_of_other_formulas": [{"formula": "Ru3P2", "space_group": "P-3m1", "share_of_atoms": 0.595, "formation_energy_eV_per_atom": -0.557, "structure_is_from": "Alexandria"}, {"formula": "Ru2ZnP", "space_group": "Cmcm", "share_of_atoms": 0.381, "formation_energy_eV_per_atom": -0.436, "structure_is_by_analogy": true}, {"formula": "Ru", "share_of_atoms": 0.024}], "energy_above_that_mixture_meV_per_atom": 5}, "notes_on_the_results": {"notes": ["Through their 4 P, Ru1 and Ru3 each share edges with 5 Ru and 3 Zn, and corners with 14 Ru (Ru–P–Ru 97 to 149°) and 2 Zn. Through its 4 P, Ru2 shares edges with 7 Ru and 1 Zn, and corners with 12 Ru (Ru–P–Ru 106 to 149°) and 4 Zn. Through its 5 P, Ru4 shares edges with 11 Ru and 1 Zn, and corners with 12 Ru (Ru–P–Ru 123 to 144°) and 4 Zn. Through its 6 P, each Zn shares faces with 2 Zn, edges with 12 Ru, and corners with 18 Ru.", "The relaxed crystal is itself among the listed phases, one from Alexandria.", "The magnetic order is undecided, since the lowest states are too close to rank with confidence. DFT often gives a metal weak moments that the real one lacks, so this one's may not be real."]}, "run_times": {"relaxation_and_ground_state": ["The learned potential PET-MAD, first guess at the structure, which DFT may not use (21 atoms): 10 s on 4 vCPUs (Intel Xeon).", "r²SCAN single point, 2 runs (21 atoms): 18 s (160 k-points, light settings) and 37 s (54 k-points, spin-polarised) on 4 vCPUs (AMD EPYC).", "r²SCAN single point, 10 runs (spin-polarised): from 19 s (21 atoms, 160 k-points, light settings) to 3.5 min (42 atoms, 234 k-points) on 16 vCPUs, summing to 14 min.", "r²SCAN relaxation (21 atoms, 160 k-points, spin-polarised, 6 steps): 48 s on 16 vCPUs (AMD EPYC).", "r²SCAN single point with band energies (21 atoms, 468 k-points, bands at 118 k-points, spin-polarised): 75 s on 16 vCPUs (AMD EPYC).", "Together these used 4.4 vCPU-hours."]}}